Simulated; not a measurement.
{"formula": "VO2", "space_group": "P2_1/c", "property": "effective masses", "method": {"name": "r²SCAN+U without spin–orbit coupling or phonons, as the bare bands' conductivity masses, averaged over each edge's carriers at 300 K", "program": "The DFT code and BoltzTraP2 26.3.1"}, "notes": ["A carrier's mass is the harmonic mean over directions.", "The distance to the next band is the least at one k-point, among the states within 0.1 eV of the edge.", "A density-of-states mass is that of one band with both spins which would hold as many carriers.", "The moments are held in their order, which a real crystal may have lost at 300 K. Another order, even of nearly the same energy, can halve or double a heavy mass.", "These masses can depend strongly on the U, and with the same U two codes differed by a quarter in one of our tests. Real carriers in such a crystal may hop as small polarons, which are left out.", "Coordinates of k are in the reciprocal axes of the conventional cell.", "The remaining notes are on the crystal's structure and ground state.", "A crystal with this formula and space group has been made, but this one began from another, predicted structure, and needn't have the same arrangement of atoms.", "r²SCAN+U can choose the wrong magnetic order, or give one to a crystal that really has none.", "A U can give moments to a compound with one d electron that really has none, as it does the metal SrVO₃, and VO₂, whose ions really pair."], "caution": "Some of these results are doubtful; see the notes after them.", "values": {"electron_mass_mₑ": 3.8, "electron_masses_by_direction_mₑ": {"at 14° from [101]": 1.9, "along b": 4.7, "at 14° from [10−1]": 16}, "electron_density_of_states_mass_mₑ": 4.1, "effective_density_of_conduction_states_at_300_K_per_cm3": 2.1e+20, "conduction_bottom_at": "near k = (0.5, 0.15, 0)", "distance_to_the_next_conduction_band_of_its_spin_eV": 0.05, "distance_to_the_conduction_bottom_of_the_other_spin_eV": 1.05, "hole_mass_mₑ": 2.5, "hole_masses_by_direction_mₑ": {"at 19° from c": 2.1, "along b": 2.6, "at 19° from the normal to the bc plane": 2.8}, "hole_density_of_states_mass_mₑ": 1.4, "effective_density_of_valence_states_at_300_K_per_cm3": 4.2e+19, "valence_top_at": "zone-boundary point k = (0.5, 0, 0)", "distance_to_the_next_valence_band_of_its_spin_eV": 0.11, "distance_to_the_valence_top_of_the_other_spin_eV": 1.95}, "structure": {"cell": {"a": 5.386, "b": 5.062, "c": 9.061, "beta": 90.24}, "sites": [["V", "4e", 0.0936, 0.1467, 0.1247], ["V", "4e", 0.394, 0.6305, 0.1325], ["O", "4e", 0.1115, 0.0384, 0.7302], ["O", "4e", 0.1457, 0.6876, 0.5033], ["O", "4e", 0.3475, 0.1701, 0.5133], ["O", "4e", 0.389, 0.546, 0.7246]], "relaxed_in": "r²SCAN+U (U = 1 eV on V)", "starting_structure": "a calculated one from the Materials Project"}, "ground_state": {"method": "r²SCAN+U", "program": "dft", "energy_above_hull_meV_per_atom": 25, "magnetic_order": "ferromagnetic"}, "notes_on_the_results": {"notes": ["The gap of these bands, 0.32 eV, is well under HSE06's, 1.89, but HSE06 can overstate the gaps of such compounds, so either may be the nearer.", "The real crystal may be a metal, without these band edges.", "The remaining notes are on the crystal's structure and ground state.", "The crystal lies 25 meV per atom above another structure of this formula, one from our own calculations in space group P2_1/c too but with its atoms arranged differently.", "Another structure of this formula, a measured one (COD 3000344) in space group P2_1/c too but with its atoms arranged differently, lies 16 meV per atom below the crystal."], "on_the_method": {"known_error": "We have no test on magnets or on bands as narrow as its electrons', whose masses depend strongly on the functional and the U, and whose real carriers often hop as small polarons."}}, "run_times": {"this_property": ["r²SCAN+U single point with band energies, 7 runs (24 atoms, 160 k-points, spin-polarised): from 20 s (bands at 1 k-point) to 59 s (bands at 320 k-points) on 16 vCPUs (AMD EPYC), summing to 4.7 min.", "BoltzTraP2, band interpolation and Boltzmann transport (24 atoms, 10 bands, 630 irreducible k-points): 27 s on 4 vCPUs (AMD EPYC).", "Together these used 77 vCPU-minutes."]}}